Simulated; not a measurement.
{"formula": "Ba2YNbO6", "space_group": "Fm-3m", "property": "dielectric response", "method": {"name": "r²SCAN perturbation theory, at 0 K", "program": "dft", "known_error": "In our tests against measurements, in r²SCAN, electronic permittivities under 5, in transition metals' compounds, were typically 10% off (4 crystals)."}, "notes": ["The indices and the reflectance, at normal incidence, hold well below the gap and above the vibrations, and the polarisability is by Clausius and Mossotti's relation.", "Tensors have x along a and y in the plane of a and b, and a Born tensor is that of the atom at its site's listed position, with a row for each direction of the field.", "The listed frequencies are harmonic, at Γ and transverse, with each degenerate set given once, and a negative one is imaginary. Stability away from Γ wasn't calculated.", "The remaining notes are on the crystal's structure and ground state.", "In a wide-gap oxide of Ti, V, Nb, Ta, Mo or W, the gap in r²SCAN is typically 0 to 15% below the measured edge of absorption, by our tests."], "caution": "Some of these results are doubtful; see the notes after them.", "structure": {"cell": {"a": 8.46}, "sites": [["Ba", "8c", 0.25, 0.25, 0.25], ["Y", "4a", 0, 0, 0], ["Nb", "4b", 0.5, 0.5, 0.5], ["O", "24e", 0.2641, 0, 0]], "relaxed_in": "r²SCAN", "starting_structure": "a measured one from the Crystallography Open Database"}, "values": {"static_permittivity": null, "electronic_permittivity": 4.43, "ionic_permittivity": null, "refractive_index": 2.1, "principal_refractive_indices": [2.104, 2.104, 2.104], "birefringence": 0.0, "reflectance_below_the_gap": 0.127, "electronic_polarisability_Å3_per_formula_unit": 19.3, "static_permittivity_tensor": null, "electronic_permittivity_tensor": [[4.43, 0, 0], [0, 4.43, 0], [0, 0, 4.43]], "born_charges_e": [{"site": "Ba", "mean": 2.72}, {"site": "Y", "mean": 4.79}, {"site": "Nb", "mean": 6.79}, {"site": "O", "mean": -2.84, "tensor": [[-4.63, 0, 0], [0, -1.94, 0], [0, 0, -1.94]]}], "infrared_active_frequencies_cm-1": [90, 198, 307, 520], "permittivity_that_each_adds": null, "other_optical_frequencies_cm-1": [-79, 93, 178, 372, 546, 808], "highest_polar_longitudinal_frequency_cm-1": 705}, "measured": ["The measured highest Raman-active phonon that isn't an LO mode is about 806 cm⁻¹, by Raman scattering, on a polycrystal (Solodovnikov et al., Ceramics International, 2026).", "A measured frequency includes anharmonicity, which a harmonic one leaves out, and a mode that the measurement doesn't see can lie higher."], "ground_state": {"method": "r²SCAN", "program": "dft", "energy_above_hull_meV_per_atom": 0, "magnetic_order": "none"}, "notes_on_the_results": {"notes": ["The static permittivity is too unsure to count as a result. A vibration at Γ is imaginary, at 79i cm⁻¹, so in r²SCAN the crystal would distort, unless zero-point motion or heat holds it. The ions' response holds only at a minimum. Moving the atoms along the vibration at 79i cm⁻¹ would lower the space group to I4/m, R-3 or C2/m, or further, depending on how its components are combined. As calculated, the static permittivity would be 54.6.", "The lowest optical vibration's kinetic energy is 100% O, and the highest one's 100% O.", "The structure's symmetry forbids piezoelectricity."]}, "run_times": {"this_property": ["r²SCAN DFPT Γ-point phonons, permittivity and Born charges with their ground state (10 atoms, 4×4×4 k-mesh, 4×4×4 k-mesh for the density and further k-points of its own for the field's response): 38 s on 4 vCPUs (AMD EPYC)."]}}